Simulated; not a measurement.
{"formula": "ScMgZrCu", "space_group": "P4mm", "property": "magnetic ground state among collinear orders", "method": {"name": "r²SCAN", "program": "dft", "known_error": "On metals with no moment on V to Ni or in an f shell in our tests, it told rightly whether a magnet has a net moment or is an antiferromagnet in 4 of 7, gave moments to 7 of 18 that have no magnetic order, and made weak magnets' moments several times too large. Its competing phases and elements may have used any of our builds. Put on one zero, their energies agreed within 0.13 meV per atom in nine of ten, but about one magnetic run in fifty ended in another state."}, "notes": ["The moments are spins alone, and a site's is that within a sphere whose radius is about 0.4 of its atom's shortest bond."], "caution": "Some of these results are doubtful; see the notes after them.", "values": {"magnetic_order": "ferromagnetic", "kind_of_order_is_decided_in_this_method": false, "net_moment_μB_per_formula_unit": 0.33, "magnetisation_T": 0.049, "site_moments_μB": {"Sc": 0.06, "Zr": 0.13}, "spin_polarisation_at_fermi_level_percent": -28, "list_of_orders": [{"order": "parallel spins", "energy_meV_per_magnetic_atom": -1.6}, {"order": "no moments", "energy_meV_per_magnetic_atom": 0}]}, "structure": {"cell": {"a": 3.118, "c": 8.118}, "sites": [["Sc", "1a", 0, 0, 0], ["Mg", "1a", 0, 0, 0.4138], ["Zr", "1b", 0.5, 0.5, 0.7162], ["Cu", "1b", 0.5, 0.5, 0.2095]], "relaxed_in": "r²SCAN", "starting_structure": "a calculated one from the Alexandria database"}, "ground_state": {"method": "r²SCAN", "program": "dft", "energy_above_hull_meV_per_atom": 90}, "notes_on_the_results": {"notes": ["By their coarse meshes of k-points, the list's energies can be several meV off.", "The polarisation is averaged over about 0.1 eV, and is negative since it favours the minority spin.", "The magnetic order is undecided, since the lowest states are too close to rank with confidence. One of them has no moments, and the values are for another. DFT often gives a metal weak moments that the real one lacks, so this one's may not be real.", "No state is clearly lower than this one, of those found from seven collinear starts. The list's distances and energies, per Zr, are from rougher runs with fewer k-points, on the structure relaxed from parallel spins. With the two compared states relaxed and with the full k-points, the best other state lies 2.1 meV per Zr higher. One rougher run, whose opposed spins are slight within the atomic spheres, ended 0.4 meV per Zr above parallel spins, and isn't counted among the other states."]}}